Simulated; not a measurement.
{"formula": "SrMo3O6(PO4)2", "space_group": "P2_1/m", "property": "refractive index and optical absorption", "method": {"name": "r²SCAN+U by independent particles, moved to HSE06's gap, without excitons, local fields, phonons or spin–orbit coupling", "program": "dft", "known_error": "We have no test on magnets, and in our tests on 54 other crystals with direct gaps over 1.2 eV, it missed the refractive index measured below the gap by 3% on average."}, "notes": ["Those differ slightly, which adds to the error of any difference between the runs, and can by itself fail a check.", "In a magnet one shift for all transitions is crude, and those within an ion's own shell, which colour many such crystals, are missing.", "The onsets share the error of HSE06's gap. In our one test on a magnet of a 4d or 5d metal HSE06's gap was about 2 eV wider than the measured one, and in 44 magnetic insulators of 3d metals it missed by 0.7 eV on average.", "The remaining notes are on the crystal's structure and ground state.", "The gap in r²SCAN+U may be too narrow, but a U on Mo or W can also open a gap in a crystal that is really a metal.", "r²SCAN+U can choose the wrong magnetic order, or give one to a crystal that really has none.", "A U can give moments to a compound with one d electron that really has none, as it does the metal SrVO₃, and VO₂, whose ions really pair."], "caution": "Some of these results are doubtful; see the notes after them.", "values": {"refractive_index_at_long_wavelengths": 2.01, "electronic_permittivity": 4.03, "refractive_index_at_589_nm": 2.09, "refractive_index_at_589_nm_by_polarisation": {"along b": 1.99, "at 41° from a": 2.08, "at 19° from c": 2.19}, "birefringence_at_long_wavelengths": 0.147, "birefringence_at_589_nm": 0.197, "abbe_number": null, "onset_of_direct_absorption_at_1_per_μm_eV": 2.6, "onset_above_band_gap_eV": 0.34, "onset_of_direct_absorption_at_10_per_μm_eV": 3.51, "direct_absorption_at_589_nm_per_μm": 0, "efficiency_of_an_ideal_solar_cell_0.5_μm_thick_by_direct_absorption_percent": 8.0}, "structure": {"cell": {"a": 8.36, "b": 6.441, "c": 10.668, "beta": 112.74}, "sites": [["Sr", "2e", 0.0111, 0.25, 0.2471], ["Mo", "2e", 0.3352, 0.25, 0.8766], ["Mo", "2e", 0.748, 0.25, 0.5126], ["Mo", "2e", 0.7613, 0.25, 0.8337], ["P", "2e", 0.3431, 0.25, 0.5612], ["P", "2e", 0.3785, 0.25, 0.1998], ["O", "2e", 0.2742, 0.25, 0.6739], ["O", "2e", 0.4377, 0.25, 0.0805], ["O", "2e", 0.5349, 0.25, 0.3331], ["O", "2e", 0.5412, 0.25, 0.6149], ["O", "2e", 0.5589, 0.25, 0.8848], ["O", "2e", 0.8717, 0.25, 0.7029], ["O", "2e", 0.8944, 0.25, 0.4392], ["O", "2e", 0.9289, 0.25, 0.9854], ["O", "4f", 0.2154, 0.0269, 0.861], ["O", "4f", 0.2594, 0.0637, 0.1921], ["O", "4f", 0.2648, 0.0633, 0.4664]], "relaxed_in": "r²SCAN+U (U = 2.7 eV on Mo)", "starting_structure": "a measured one from the Crystallography Open Database"}, "ground_state": {"method": "r²SCAN+U", "program": "dft", "energy_above_hull_meV_per_atom": 1, "magnetic_order": "ferrimagnetic"}, "notes_on_the_results": {"notes": ["Every transition is moved up by 0.33 eV, which makes the least direct gap 2.27 eV, as in HSE06. That is also its band gap, to within 0.02 eV.", "The transition across r²SCAN+U's least direct gap, at Γ, is forbidden or nearly so: its Kane energy 2|p|²/m is under 0.01 eV. The first transition at that point whose mean Kane energy is 1 eV or more lies 2.14 eV higher.", "Direct absorption that is under 1 per μm, but can still matter in a thick piece, begins at the least direct gap of 2.27 eV.", "Some polarisation reaches 1 per μm at 2.57 eV, and at 3.49 eV all of them do, a spread of 0.92 eV. The first polarisation lies along c and the last at 10° from a, 76° apart. In between, the strongest absorption falls back to 0.91 per μm, at 3.18 eV.", "Up to 9 eV, the mean ε₂, smoothed, has 6 peaks, of which the lowest in energy and the most prominent are 0.30 at 2.9 eV, 1.0 at 3.6 eV, 3.7 at 5.7 eV and 3.7 at 8.0 eV.", "The mean index rises by 0.0988 from 656 to 486 nm, for an Abbe number of 11.0, which doesn't count, since the crystal absorbs at or near those wavelengths.", "Sunlight (AM1.5G) offers 9.6 mA/cm² above the band gap of 2.26 eV, of which a film 500 nm thick on a mirror, with no reflection at its front, absorbs 4.5. With only the radiative loss of a perfect absorber with that gap, a film's efficiency would be 8.0%.", "HSE06 can hold up moments and open a false gap in a compound of a 4d or 5d metal that is really a metal, as many ruthenates and molybdates are.", "The remaining notes are on the crystal's structure and ground state.", "Its opposed Mo moments are equal, as in an antiferromagnet, and it counts as ferrimagnetic only because no symmetry relates their sites.", "A U works against bonds between atoms of Mo or W, and favours moments in their place: in our tests with r²SCAN, it removed the pairs of MoO₂'s measured structure, and took the real La₂Mo₂O₇ from 9 to 67 meV per atom above the hull. Here such atoms have moments and lie near enough to bond, so those moments, the structure and any gap may be false, and the crystal may seem more stable than it is."]}, "run_times": {"this_property": ["HSE06 single point with band energies (40 atoms, 18 k-points, bands at 1 k-point, spin-polarised): 67 s on 32 vCPUs (AMD EPYC).", "PBEsol+U single point, 2 runs (40 atoms, 9 k-points, spin-polarised): 18 to 19 s each on 4 vCPUs (AMD EPYC).", "PBEsol+U search for the lowest filling of the orbitals (40 atoms, 9 k-points, spin-polarised, light settings): 1.7 min on 4 vCPUs (AMD EPYC).", "HSE06 single point with band energies (40 atoms, 18 k-points, bands at 1 k-point, spin-polarised): 4.4 min on 32 vCPUs (AMD EPYC).", "r²SCAN+U single point with independent-particle optics, 2 runs (40 atoms, 72 k-points, spin-polarised): 1.9 min (1 k-point for the optics, 96 empty bands) and 53 min (155 empty bands) on 16 vCPUs (AMD EPYC).", "Together these used 18 vCPU-hours."]}}